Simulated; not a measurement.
{"formula": "BaLa5Sn3", "space_group": "P6_3/mcm", "property": "relaxed structure and formation energy", "method": {"name": "r²SCAN", "program": "dft", "known_error": "On alloys and other crystals with few anions or none in our tests, it missed measured formation enthalpies by 0.05 eV per atom and volumes by 1.5% on average. Its competing phases and elements may have used any of our builds. Put on one zero, their energies agreed within 0.13 meV per atom in nine of ten, but about one magnetic run in fifty ended in another state."}, "notes": ["A learned potential took the relaxation's first steps, and DFT finished it. No distortion of lower symmetry was looked for, except any that an order of spins or orbitals brings, so the crystal may be unstable against one.", "The values with spin–orbit coupling rest on a further run, with no atom moved and the spins started along c. All the others leave it out.", "The hull is built from a list of measured and predicted phases of these elements, in the same method. Most of those were relaxed by a learned potential and then loosely by DFT, which in a few left the potential's cell as it was.", "The states at the Fermi level are averaged over about 0.1 eV.", "A label such as La1 counts that element's sites, in the structure's order.", "Our list of phases has no other structure of this formula, so none was compared.", "r²SCAN puts grey tin, the reference for Sn, about 0.1 eV per atom too far below white tin, the metal (against the real difference in Mehl et al., arXiv:2010.07168). So a metal's formation energy can be about 0.1 eV too high for each Sn atom, as our fit to measured intermetallics also finds, with a wide scatter. That changes its energy above the hull only where elemental Sn is a competing phase.", "r²SCAN can give a metal moments that are too large, or that the real one lacks, and can choose the wrong order."], "values": {"formation_energy_eV_per_atom": -0.705, "energy_above_hull_meV_per_atom": 40, "cohesive_energy_eV_per_atom": 4.2, "band_gap_eV": 0.0, "states_at_fermi_level_per_eV_per_atom": 0.7, "unenhanced_sommerfeld_coefficient_mJ_per_K2_per_mol_of_atoms": 1.66, "density_g_per_cm3": 6.54, "volume_Å3_per_atom": 33.5, "magnetic_order": "ferromagnetic", "kind_of_order_is_decided_in_this_method": true, "net_moment_μB_per_formula_unit": 3.93, "formation_energy_with_spin_orbit_eV_per_atom": -0.706, "band_gap_with_spin_orbit_eV": 0.0, "states_at_fermi_level_with_spin_orbit_per_eV_per_atom": 0.71, "dimensions_of_bonding": 3, "is_polar": false, "nearest_neighbours_Å": {"La–Sn": 3.24, "Ba–Ba": 3.52, "La–La": 3.52}, "neighbours": {"Ba": "2 Ba at 3.52 Å, 6 Sn at 3.78 Å and 6 La at 3.79 Å", "La1": "8 La (2 at 3.52 and 6 at 3.73 Å) and 6 Sn at 3.74 Å", "La2": "5 Sn (1 at 3.24, 2 at 3.36 and 2 at 3.52 Å), 4 La at 3.73 Å and 2 Ba at 3.79 Å", "Sn": "9 La at 3.24 to 3.74 Å and 2 Ba at 3.78 Å"}, "lowest_mixture_of_other_formulas": [{"formula": "La5Sn3", "space_group": "P6_3/mcm", "share_of_atoms": 0.556, "formation_energy_eV_per_atom": -0.832, "structure_is_from": "the Materials Project"}, {"formula": "La3Sn", "space_group": "Pm-3m", "share_of_atoms": 0.278, "formation_energy_eV_per_atom": -0.556, "structure_is_from": "the Materials Project"}, {"formula": "Ba2Sn", "space_group": "Pnma", "share_of_atoms": 0.167, "formation_energy_eV_per_atom": -0.769, "structure_is_from": "the Materials Project"}], "energy_above_that_mixture_meV_per_atom": 40}, "structure": {"cell": {"a": 9.949, "c": 7.034}, "sites": [["Ba", "2b", 0, 0, 0], ["La", "4d", "1/3", "2/3", 0], ["La", "6g", 0.3378, 0, 0.25], ["Sn", "6g", 0.6631, 0, 0.25]], "relaxed_in": "r²SCAN", "before_relaxation": {"source": "a calculated one from the Alexandria database", "space_group": "P6_3/mcm", "cell": {"a": 9.915, "c": 7.033}, "sites": [["Ba", "2b", 0, 0, 0], ["La", "4d", "1/3", "2/3", 0], ["La", "6g", 0.3358, 0, 0.25], ["Sn", "6g", 0.6611, 0, 0.25]]}}, "notes_on_the_results": {"notes": ["The formation energy is relative to bcc Ba, double hcp La and grey Sn."]}, "run_times": {"relaxation_and_ground_state": ["The learned potential PET-MAD, first guess at the structure, which DFT may not use (18 atoms): 10 s on 4 vCPUs (Intel Xeon).", "r²SCAN single point, 2 runs (18 atoms): 19 s (80 k-points, light settings) and 83 s (36 k-points, spin-polarised) on 4 vCPUs (Intel Xeon).", "r²SCAN single point, 12 runs (18 atoms, spin-polarised): from 14 s (80 k-points, light settings) to 2.1 min (175 k-points) on 16 vCPUs, summing to 9.4 min.", "r²SCAN relaxation, 2 runs (18 atoms, spin-polarised): 79 s (96 k-points, 6 steps) and 80 s (175 k-points, 4 steps) on 16 vCPUs.", "r²SCAN single point with band energies (18 atoms, 175 k-points, bands at 68 k-points, spin-polarised): 2.0 min on 16 vCPUs (Intel Xeon).", "r²SCAN single point with density of states (18 atoms, 36 k-points, 288-point k-mesh for the density of states, spin-polarised): 66 s on 16 vCPUs (Intel Xeon).", "r²SCAN+SOC single point with density of states (18 atoms, 36 k-points, 288-point k-mesh for the density of states): 6.0 min on 16 vCPUs (Intel Xeon).", "Together these used 5.8 vCPU-hours."]}}